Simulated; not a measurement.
{"material": "amorphous Sr₀.₇Hf₀.₃O₁.₃ on monolayer MoS₂", "family": "amorphous insulators on monolayer channels", "design": {"channel": "MoS2", "host": "Sr", "guest": "Hf", "share": 0.3, "nitrogen": 0}, "what": "one periodic stack of partly crystallised Sr₀.₇Hf₀.₃O₁.₃ and monolayer MoS₂, with two interfaces", "formula": "Hf14Mo12Sr33H8O65S24", "method": "A stack is periodic, with one perfect trigonal prismatic sheet of 12 formula units between the two faces of a film of the insulator. The film was melted and quenched alone by the learned potential PET-MAD, with every mass set to 25 u, and four hydrogens on each face, which extra anions balance (two H₂O in an oxide). Restraints kept it within 21 Å, the anions apart, and each hydrogen on an anion near its face. That potential, with D3's dispersion, laid the sheet on the film and set the stack's height. Then r²SCAN+rVV10 relaxed its atoms for up to about eight steps at Γ, and r²SCAN at one other k-point lined up the sheet and the film's middle by the potentials at their atoms. The insulator's edges are medians over 6 cells of the glass alone, which PET-MAD quenched and r²SCAN relaxed. They are from PBE0 with 1/ε∞ of exact exchange, in one snapshot of PET-MAD's zero-point and 300 K vibrations. The sheet is cut from the 2H crystal, as r²SCAN+rVV10 relaxes that. Its edges are the free sheet's in HSE06, each moved as spin–orbit coupling moves r²SCAN's. The code is our DFT code, but for the crystal, the spin–orbit shifts and the glass's ε∞, which are VASP's.", "check_against_measurements": {"summary": "This method failed its check, against 20 barriers for holes by photoemission on MoS₂ and WS₂ of one or more layers. A change of insulator was 1.31 eV off (root mean square), where 0.5 was allowed and predicting no change gives 1.28. The values were 1.0 eV off, and the worst, one each of TiO₂ and ZnO, 2.5 eV. Three changes of channel on silica were 0.95 eV off, against 0.57. Six conduction edges by internal photoemission were from 0.4 eV too low to 1.4 eV too high. These figures are from before hydrogen was tethered to the anions in the melt. The channel's gap, which the barrier for electrons subtracts, is unchecked, as are the density, the permittivity and the bonds.", "properties": {}}, "caveats": ["The barriers rest on the dipoles of the film's faces, which the potential and the assumed amount of hydrogen set, and the standard errors leave that out. The potential feels no long-range field, and nothing keeps a film unpolarised. So a stack's barriers are for the film's middle, between faces whose own can differ by 2 eV. An insulator that is grown on a sheet may meet it quite differently, and its screening of the sheet's gap isn't included.", "A stack has a gap if r²SCAN gives it over 0.3 eV at its one k-point. The others are averaged in, and the mean is unsound if they are the majority.", "By our own rule, a cell is partly crystallised if its cations' strongest Bragg peak is over half a perfect crystal's. Glassy ones have 0.15 to 0.4 of it, and some lie between.", "The hybrid's gaps of these glasses can miss those of real films by about 2 eV either way. Silica's is 9.9 eV against a measured 8.9 (Afanas'ev and Stesmans, 2000).", "The quick quench leaves defects in some films, such as molecules of water, or silicon with under four anions."], "this_stack": {"electron_barrier_ev": null, "hole_barrier_ev": null, "r2scan_gap_at_one_k_point_ev": 0.135}, "mean_of_all_stacks": {"electron_barrier_ev": null, "hole_barrier_ev": null, "percent_with_a_gap": 25.0}, "partly_crystallised": true, "strongest_bragg_peak_of_the_cations": 0.615, "closest_pair_across_without_hydrogen": {"atoms": "S–O", "angstrom": 3.02}, "hydrogens_on_no_anion": 0, "quench_ps": 15.0, "structure_from_learned_potential": {"lattice_angstrom": [[11.0, 0.0, 0.0], [-5.5, 9.526, 0.0], [0.0, 0.0, 25.385]], "sites_fractional": [["Mo", 0.166, 0.6511, 0.0572], ["S", 0.8376, 0.3197, 0.997], ["S", 0.8356, 0.3202, 0.1188], ["Mo", 0.3333, 0.9853, 0.0577], ["S", 0.0021, 0.6524, 0.9951], ["S", 0.0004, 0.6538, 0.118], ["Mo", 0.1675, 0.151, 0.0572], ["S", 0.8355, 0.819, 0.9939], ["S", 0.8352, 0.8192, 0.1172], ["Mo", 0.3346, 0.4851, 0.0573], ["S", 0.0026, 0.1533, 0.996], ["S", 0.0007, 0.1499, 0.1183], ["Mo", 0.5024, 0.8191, 0.0573], ["S", 0.1657, 0.4839, 0.9974], ["S", 0.1681, 0.4848, 0.1186], ["Mo", 0.5013, 0.3191, 0.0567], ["S", 0.1686, 0.9858, 0.9957], ["S", 0.1655, 0.9839, 0.1185], ["Mo", 0.6687, 0.6525, 0.0559], ["S", 0.3338, 0.3181, 0.9959], ["S", 0.3352, 0.3185, 0.1185], ["Mo", 0.8361, 0.9852, 0.056], ["S", 0.5, 0.6521, 0.9956], ["S", 0.5024, 0.6526, 0.1185], ["Mo", 0.6697, 0.1529, 0.0575], ["S", 0.3355, 0.8191, 0.9967], ["S", 0.3331, 0.8171, 0.1179], ["Mo", 0.8363, 0.4866, 0.0565], ["S", 0.5017, 0.1524, 0.9972], ["S", 0.5018, 0.1536, 0.1183], ["Mo", 0.001, 0.8187, 0.0561], ["S", 0.668, 0.4844, 0.995], ["S", 0.6689, 0.4852, 0.1164], ["Mo", 0.0014, 0.3177, 0.0581], ["S", 0.6685, 0.9862, 0.9957], ["S", 0.6715, 0.9859, 0.1177], ["O", 0.665, 0.2721, 0.669], ["O", 0.3991, 0.0348, 0.709], ["Sr", 0.8521, 0.4384, 0.8177], ["Sr", 0.1141, 0.117, 0.509], ["Sr", 0.5552, 0.8197, 0.5107], ["O", 0.4734, 0.5297, 0.5545], ["O", 0.3831, 0.2001, 0.49], ["Sr", 0.4496, 0.0591, 0.8815], ["Sr", 0.4233, 0.3168, 0.2609], ["O", 0.3031, 0.6538, 0.568], ["Sr", 0.807, 0.1009, 0.8454], ["O", 0.6211, 0.7626, 0.7278], ["O", 0.2905, 0.5299, 0.886], ["Sr", 0.1485, 0.1654, 0.7863], ["Sr", 0.1677, 0.8232, 0.7807], ["Sr", 0.417, 0.8944, 0.3984], ["O", 0.4184, 0.9432, 0.4911], ["O", 0.5849, 0.961, 0.3137], ["O", 0.9171, 0.9713, 0.8094], ["O", 0.5917, 0.6951, 0.3191], ["Hf", 0.119, 0.268, 0.6503], ["O", 0.2226, 0.5093, 0.356], ["O", 0.6442, 0.8837, 0.4151], ["Hf", 0.2723, 0.4845, 0.5286], ["Sr", 0.6823, 0.318, 0.3732], ["Sr", 0.168, 0.4647, 0.76], ["Sr", 0.0742, 0.6445, 0.3136], ["O", 0.6866, 0.6388, 0.4789], ["Sr", 0.8296, 0.5724, 0.6838], ["O", 0.2351, 0.4725, 0.6696], ["Sr", 0.489, 0.2586, 0.7432], ["O", 0.0708, 0.4398, 0.4998], ["O", 0.0412, 0.3117, 0.8366], ["Hf", 0.1257, 0.5172, 0.4252], ["O", 0.7002, 0.2544, 0.8828], ["Sr", 0.8507, 0.3776, 0.5539], ["O", 0.9719, 0.3436, 0.2681], ["O", 0.3281, 0.7098, 0.7794], ["O", 0.7947, 0.8957, 0.2588], ["O", 0.6998, 0.8418, 0.5923], ["O", 0.5538, 0.6577, 0.8386], ["O", 0.1699, 0.5896, 0.2337], ["Hf", 0.8299, 0.2539, 0.7013], ["Sr", 0.4674, 0.5915, 0.3982], ["Hf", 0.5317, 0.4381, 0.4897], ["Sr", 0.8359, 0.7386, 0.5563], ["O", 0.2765, 0.802, 0.8763], ["O", 0.4169, 0.8466, 0.6516], ["O", 0.998, 0.6791, 0.8405], ["O", 0.7105, 0.0457, 0.6721], ["Hf", 0.8128, 0.0512, 0.5946], ["O", 0.6366, 0.542, 0.2318], ["O", 0.9318, 0.2711, 0.624], ["O", 0.5685, 0.5011, 0.6871], ["Hf", 0.517, 0.14, 0.516], ["O", 0.543, 0.4137, 0.4098], ["O", 0.096, 0.6774, 0.418], ["Sr", 0.0612, 0.9938, 0.2691], ["Hf", 0.438, 0.0369, 0.286], ["Sr", 0.181, 0.9827, 0.6501], ["Sr", 0.3078, 0.2139, 0.3997], ["O", 0.5024, 0.9557, 0.2182], ["O", 0.3635, 0.4186, 0.7802], ["O", 0.9491, 0.3767, 0.3857], ["O", 0.326, 0.6473, 0.4591], ["O", 0.9607, 0.6179, 0.5965], ["Hf", 0.7797, 0.7002, 0.2881], ["Hf", 0.5529, 0.5748, 0.7586], ["Sr", 0.4895, 0.6729, 0.6378], ["O", 0.9995, 0.2171, 0.721], ["O", 0.7981, 0.5468, 0.3256], ["Sr", 0.4499, 0.3382, 0.6138], ["Hf", 0.0659, 0.2921, 0.341], ["Sr", 0.7607, 0.1026, 0.2446], ["Sr", 0.893, 0.7222, 0.4236], ["O", 0.9538, 0.738, 0.2513], ["O", 0.4003, 0.0921, 0.5934], ["O", 0.554, 0.927, 0.8467], ["O", 0.8776, 0.8418, 0.3495], ["O", 0.9519, 0.4635, 0.7236], ["O", 0.8743, 0.1123, 0.3352], ["Hf", 0.4123, 0.7267, 0.8482], ["O", 0.4379, 0.1135, 0.3582], ["O", 0.2469, 0.2055, 0.6852], ["O", 0.6873, 0.5219, 0.7898], ["O", 0.0135, 0.8142, 0.7099], ["O", 0.2035, 0.3085, 0.5753], ["Sr", 0.5395, 0.9265, 0.7455], ["Sr", 0.8656, 0.9349, 0.7139], ["O", 0.6187, 0.2384, 0.2688], ["Sr", 0.8428, 0.1506, 0.4393], ["O", 0.0871, 0.2245, 0.4117], ["Sr", 0.4293, 0.4076, 0.8697], ["Sr", 0.8126, 0.4495, 0.2369], ["O", 0.0314, 0.8665, 0.5006], ["O", 0.9874, 0.0474, 0.6256], ["Hf", 0.5222, 0.0529, 0.6411], ["O", 0.8742, 0.0709, 0.5214], ["O", 0.2027, 0.2445, 0.3074], ["O", 0.3064, 0.0761, 0.2472], ["O", 0.3031, 0.8373, 0.3115], ["O", 0.6764, 0.2214, 0.4652], ["O", 0.7328, 0.1886, 0.7709], ["O", 0.6455, 0.0918, 0.5715], ["O", 0.6219, 0.3687, 0.5439], ["Sr", 0.1841, 0.7639, 0.513], ["Sr", 0.4187, 0.7289, 0.2643], ["Sr", 0.828, 0.7492, 0.8476], ["O", 0.353, 0.168, 0.8302], ["Sr", 0.1663, 0.6371, 0.6436], ["O", 0.3362, 0.4107, 0.4675], ["Hf", 0.7242, 0.9074, 0.3417], ["H", 0.6381, 0.5835, 0.1983], ["H", 0.1592, 0.6261, 0.2008], ["H", 0.4597, 0.9677, 0.1872], ["H", 0.0516, 0.418, 0.2481], ["H", 0.1064, 0.3712, 0.8633], ["H", 0.7268, 0.2868, 0.9184], ["H", 0.235, 0.5236, 0.9164], ["H", 0.1727, 0.7444, 0.8756]]}, "structure_after_r2scan": {"lattice_angstrom": [[11.0, 0.0, 0.0], [-5.5, 9.526, 0.0], [0.0, 0.0, 25.385]], "sites_fractional": [["Mo", 0.1587, 0.5837, 0.0596], ["S", 0.828, 0.2499, 0.9993], ["S", 0.8264, 0.2527, 0.1217], ["Mo", 0.3251, 0.918, 0.0606], ["S", 0.9931, 0.5854, 0.9975], ["S", 0.9925, 0.5858, 0.1204], ["Mo", 0.1602, 0.0844, 0.0607], ["S", 0.8263, 0.7529, 0.9978], ["S", 0.8274, 0.7524, 0.1217], ["Mo", 0.3257, 0.4181, 0.0598], ["S", 0.9936, 0.0847, 0.9993], ["S", 0.9929, 0.0836, 0.1227], ["Mo", 0.4931, 0.7527, 0.06], ["S", 0.1574, 0.4153, 0.999], ["S", 0.1603, 0.4189, 0.122], ["Mo", 0.4928, 0.2525, 0.0596], ["S", 0.1604, 0.9193, 0.9984], ["S", 0.1584, 0.917, 0.1224], ["Mo", 0.6607, 0.5864, 0.0598], ["S", 0.3253, 0.2512, 0.9982], ["S", 0.3274, 0.2527, 0.1219], ["Mo", 0.8261, 0.9181, 0.0603], ["S", 0.4933, 0.5856, 0.9985], ["S", 0.4922, 0.5857, 0.1209], ["Mo", 0.6594, 0.0845, 0.0604], ["S", 0.3264, 0.7524, 0.999], ["S", 0.3239, 0.7486, 0.1211], ["Mo", 0.8264, 0.4185, 0.059], ["S", 0.4926, 0.0842, 0.9995], ["S", 0.4931, 0.0879, 0.1214], ["Mo", 0.9929, 0.7525, 0.0593], ["S", 0.6593, 0.4197, 0.9979], ["S", 0.6602, 0.4181, 0.1204], ["Mo", 0.9939, 0.251, 0.061], ["S", 0.66, 0.9189, 0.9984], ["S", 0.6596, 0.918, 0.122], ["O", 0.6709, 0.2985, 0.6636], ["O", 0.4085, 0.0621, 0.7061], ["Sr", 0.8614, 0.4726, 0.8195], ["Sr", 0.1236, 0.1407, 0.5036], ["Sr", 0.5561, 0.8329, 0.511], ["O", 0.4684, 0.5384, 0.5569], ["O", 0.3889, 0.2189, 0.4861], ["Sr", 0.4662, 0.0914, 0.879], ["Sr", 0.4447, 0.3263, 0.2651], ["O", 0.2998, 0.6678, 0.5668], ["Sr", 0.8195, 0.1394, 0.8383], ["O", 0.6236, 0.782, 0.7298], ["O", 0.3033, 0.5653, 0.8947], ["Sr", 0.1676, 0.1865, 0.7766], ["Sr", 0.1697, 0.8514, 0.784], ["Sr", 0.4609, 0.9615, 0.3988], ["O", 0.4166, 0.9546, 0.4922], ["O", 0.5959, 0.9823, 0.312], ["O", 0.9294, 0.0083, 0.8082], ["O", 0.5935, 0.7049, 0.3157], ["Hf", 0.1199, 0.2901, 0.6486], ["O", 0.2241, 0.5286, 0.3533], ["O", 0.6556, 0.8975, 0.411], ["Hf", 0.2707, 0.4994, 0.527], ["Sr", 0.6997, 0.3481, 0.3736], ["Sr", 0.1667, 0.4895, 0.7592], ["Sr", 0.0687, 0.6902, 0.3193], ["O", 0.68, 0.6718, 0.4852], ["Sr", 0.8363, 0.6046, 0.6845], ["O", 0.2348, 0.4935, 0.6692], ["Sr", 0.5236, 0.2838, 0.7459], ["O", 0.0662, 0.4424, 0.4967], ["O", 0.0279, 0.3722, 0.8404], ["Hf", 0.1214, 0.5301, 0.4235], ["O", 0.7086, 0.2854, 0.8862], ["Sr", 0.8588, 0.4083, 0.5587], ["O", 0.9797, 0.3379, 0.262], ["O", 0.3277, 0.7358, 0.7833], ["O", 0.7946, 0.9, 0.252], ["O", 0.6942, 0.8639, 0.5944], ["O", 0.552, 0.6765, 0.8401], ["O", 0.1371, 0.6082, 0.2373], ["Hf", 0.8331, 0.28, 0.6995], ["Sr", 0.4746, 0.6183, 0.3997], ["Hf", 0.538, 0.4634, 0.4918], ["Sr", 0.8494, 0.7843, 0.5582], ["O", 0.292, 0.835, 0.8837], ["O", 0.4187, 0.868, 0.651], ["O", 0.9985, 0.7126, 0.8437], ["O", 0.7123, 0.07, 0.6723], ["Hf", 0.8141, 0.0721, 0.5933], ["O", 0.6427, 0.5472, 0.2245], ["O", 0.9332, 0.293, 0.6233], ["O", 0.5691, 0.5179, 0.6888], ["Hf", 0.5181, 0.1547, 0.5135], ["O", 0.5699, 0.453, 0.4128], ["O", 0.0625, 0.6707, 0.42], ["Sr", 0.0628, 0.016, 0.2701], ["Hf", 0.4442, 0.047, 0.2786], ["Sr", 0.1823, 0.0033, 0.6474], ["Sr", 0.3275, 0.2504, 0.3969], ["O", 0.4778, 0.9212, 0.2181], ["O", 0.3574, 0.4414, 0.7816], ["O", 0.9506, 0.3779, 0.3826], ["O", 0.3173, 0.6595, 0.458], ["O", 0.9646, 0.6503, 0.5981], ["Hf", 0.7788, 0.7098, 0.2801], ["Hf", 0.5501, 0.5918, 0.7586], ["Sr", 0.487, 0.6864, 0.6375], ["O", 0.9997, 0.2428, 0.7216], ["O", 0.7942, 0.5484, 0.3139], ["Sr", 0.4566, 0.3536, 0.6158], ["Hf", 0.0726, 0.3053, 0.3384], ["Sr", 0.7629, 0.1055, 0.2403], ["Sr", 0.8801, 0.7457, 0.4276], ["O", 0.9623, 0.7625, 0.2464], ["O", 0.4033, 0.1107, 0.5908], ["O", 0.5656, 0.9536, 0.8462], ["O", 0.8788, 0.8429, 0.344], ["O", 0.9529, 0.4895, 0.7223], ["O", 0.8944, 0.1135, 0.3274], ["Hf", 0.4203, 0.7549, 0.8502], ["O", 0.4587, 0.1656, 0.3424], ["O", 0.2465, 0.2262, 0.6822], ["O", 0.6859, 0.5434, 0.7908], ["O", 0.0199, 0.8462, 0.7129], ["O", 0.1985, 0.3236, 0.5738], ["Sr", 0.5381, 0.9444, 0.7436], ["Sr", 0.8667, 0.9617, 0.7133], ["O", 0.6257, 0.2318, 0.2501], ["Sr", 0.8493, 0.1607, 0.439], ["O", 0.0943, 0.2332, 0.4083], ["Sr", 0.4242, 0.4279, 0.869], ["Sr", 0.8285, 0.4578, 0.233], ["O", 0.0367, 0.8898, 0.4985], ["O", 0.9843, 0.0652, 0.6267], ["Hf", 0.5276, 0.0763, 0.6387], ["O", 0.8739, 0.0721, 0.5208], ["O", 0.2218, 0.2725, 0.3056], ["O", 0.3098, 0.0842, 0.2399], ["O", 0.3101, 0.8653, 0.318], ["O", 0.6477, 0.1945, 0.451], ["O", 0.7234, 0.2208, 0.7685], ["O", 0.6537, 0.1183, 0.5688], ["O", 0.6305, 0.382, 0.5384], ["Sr", 0.1835, 0.781, 0.5097], ["Sr", 0.384, 0.7121, 0.2776], ["Sr", 0.8263, 0.7803, 0.8434], ["O", 0.3633, 0.1937, 0.8284], ["Sr", 0.1708, 0.6624, 0.6425], ["O", 0.3425, 0.4306, 0.4664], ["Hf", 0.7292, 0.9168, 0.3372], ["H", 0.6231, 0.5892, 0.1949], ["H", 0.135, 0.677, 0.2144], ["H", 0.4188, 0.9172, 0.1895], ["H", 0.0521, 0.426, 0.2463], ["H", 0.1008, 0.4255, 0.8657], ["H", 0.7497, 0.3242, 0.9199], ["H", 0.236, 0.563, 0.9192], ["H", 0.1892, 0.7789, 0.884]]}, "definitions": "The barrier for holes is the channel's valence edge less the insulator's, and that for electrons is the insulator's conduction edge less the channel's. By our own rule, the glass's valence edge passes over one filled level for every 20 anions, which in oxides usually puts it 0.2 to 0.7 eV under the highest, and with nitrogen can put it further. Its conduction edge passes over up to as many empty levels that are spread over fewer than ten atoms.", "notes_on_the_results": {"why_null": "Most of this design's stacks have no gap, so charge can cross their interfaces and pin the line-up. The mean barriers are left null, as are those of each stack with no gap."}, "run_times": ["r²SCAN and HSE06 on the channel in our DFT code, 2 runs (3 to 12 atoms): 8 to 30 s each on 16 vCPUs (AMD EPYC, Intel Xeon).", "melt, quench and vibrations of the glass with PET-MAD, 6 runs (99 atoms): 1,727 to 2,499 s each on 4 vCPUs (AMD EPYC).", "r²SCAN relaxation of the glass in our DFT code, 6 runs (99 atoms): 224 to 1,028 s each on 16 vCPUs (AMD EPYC, Intel Xeon).", "levels of the glass in our DFT code, once with HSE06 and twice with dielectric-dependent PBE0, 6 runs (99 atoms): 492 to 1,170 s each on 16 vCPUs (AMD EPYC, Intel Xeon).", "melt and quench of the film with PET-MAD, 16 runs (120 atoms): 1,386 to 1,909 s each on 4 vCPUs (AMD EPYC).", "relaxation of the sheet on the film with PET-MAD and D3, 16 runs (156 atoms): 379 to 689 s each on 4 vCPUs (AMD EPYC).", "r²SCAN+rVV10 relaxation of the stack in our DFT code, 16 runs (156 atoms): 99 to 565 s each on 16 vCPUs (AMD EPYC, Intel Xeon)."]}